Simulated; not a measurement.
{"formula": "Ag2CdSnS4", "space_group": "Pm", "property": "Bader charges", "method": {"name": "r²SCAN+rVV10, with Bader's analysis of the density", "program": "our DFT code", "known_error": "In our tests on over 100 crystals, our DFT code's and VASP's mean charges of an element differed by 0.01 e in the median, and by about 0.3 e at most, in perchlorates, where our DFT code's match a calculation with all the electrons."}, "notes": ["A Bader charge is not an oxidation state: in a salt it's usually smaller, and in an alloy it also counts how the atoms share the space.", "Our own script averages the atoms' charges, and gives any maximum of the density on a bond between two like atoms of a non-metal or metalloid to those atoms.", "Electrons between the atoms, as in an electride, count as an atom's unless the density has a maximum there.", "The values leave out spin–orbit coupling.", "The remaining notes are on the crystal's structure and ground state.", "r²SCAN+rVV10 puts Cu's and Ag's filled d levels too high, so such a compound's gap is typically 0.6 to 1.1 eV too narrow, and can close."], "caution": "The crystal's structure or ground state is in some doubt; see the notes after the results.", "structure": {"cell": {"a": 6.756, "b": 3.995, "c": 7.219, "beta": 90.7}, "sites": [["Ag", "1a", 0, 0, 0], ["Ag", "1a", 0.491, 0, 0.6425], ["Cd", "1b", 0.031, 0.5, 0.5037], ["Sn", "1b", 0.5033, 0.5, 0.1746], ["S", "1a", 0.1285, 0, 0.6801], ["S", "1a", 0.626, 0, -0.0035], ["S", "1b", 0.1512, 0.5, 0.17], ["S", "1b", 0.6471, 0.5, 0.4773]], "relaxed_in": "r²SCAN+rVV10", "starting_structure": "a calculated one from the Materials Project"}, "values": {"mean_charges_e": {"Ag": 0.43, "Cd": 0.92, "Sn": 1.55, "S": -0.83}, "mean_basin_volumes_Å3": {"Ag": 22.6, "Cd": 19.9, "Sn": 19.4, "S": 27.6}}, "ground_state": {"method": "r²SCAN+rVV10", "program": "our DFT code", "energy_above_hull_meV_per_atom": 74, "magnetic_order": "none"}, "notes_on_the_results": {"notes": ["The remaining notes are on the crystal's structure and ground state.", "Another structure of this formula, one from OQMD in space group Pc, lies 68 meV per atom below the crystal."]}, "run_times": {"this_property": ["Our DFT code, r²SCAN+rVV10 single point with Bader charges (8 atoms, 450 k-points): 18 s on 16 vCPUs (AMD EPYC)."]}}